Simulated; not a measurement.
{"film": "Mo", "face": "Mo(110)", "precursor": "Mo(CH2CHCHCH2)3", "co_reactants": ["N2O"], "about": "A calculated cycle of thermal atomic layer deposition (ALD), in growth on one face of the film itself, so it says nothing of nucleation on another material. Its values are calculated, and use a measurement only where they say so. The precursor and the process may never have been tried, and volatility wasn't calculated. * marks an adsorbed species, (g) a gas and (s) a solid. Formulas show which atoms are joined, and no multiple bonds.", "caveat": "In rev-vdW-DF2's tests of this slab with Cl, CO and an adatom, a finer k-mesh than the energies' moved an energy of adsorption by up to 0.03 eV (1.5%), a wider cell (where the site was the same) by 0.02 eV (0.8%), and more held layers by 0.02 eV (0.9%), where the percentages are of those energies' mean size.", "series": ["Thermal ALD on Mo(110) with N2O, in which the metal's precursor changes", "Thermal ALD on Mo(110) from Mo(CH2CHCHCH2)3, in which the co-reactant changes", "Thermal ALD from Mo(CH2CHCHCH2)3 and N2O, in which the film or its face changes"], "conditions": "Mo(CH2CHCHCH2)3 at 10 Pa for 2 s, then N2O at 100 Pa for 10 s, each followed by 5 s in vacuum.", "method": {"slab": "The slab was cut from the crystal at rev-vdW-DF2's lattice (a = 3.149 Å), and is 6.7 Å thick, with its lowest 50% of atoms held.", "dft": "Plane-wave PAW DFT in our DFT code. Each adsorbed fragment and each step was calculated alone on a slab about 11 to 14 Å wide. Learned potentials proposed poses and paths, and rev-vdW-DF2 gave the structures and the adsorbates' harmonic vibrations. r²SCAN+rVV10, optB88-vdW and RPBE are single points on those. optB88-vdW is close kin to rev-vdW-DF2, so their agreement shows little. RPBE has no dispersion, and can leave a molecule unbound on those structures, which acts as a false barrier to its landing, so its kinetics means little for bulky precursors.", "network": "The steps were listed by rule: the loss of each ligand, the scissions of small fragments, chosen transfers of H and of ligands, and the ways to volatile products. A step outside that list may be faster. A metal complex or silane that any of our cycles doses is taken only in the pose in which it lands, even where a step makes it on the face. Some have a form that is lower by 0.2 to about 2 eV, so such a step can be far too slow. A larger ligand breaks down only by the one or two routes that a rough search with the learned potential PET-MAD found easiest, and takes H in one order. That choice matters: for one Ru precursor, adding other cycles' carbon fragments cut the growth 7 to 600 times, and the precursor's own deposition thousands of times.", "rates": "Harmonic transition-state theory, on the adsorbates' own modes less a saddle's lowest, with those under 50 cm⁻¹ raised to that, and ideal gases with their full entropy. There's no tunnelling, and equivalent paths count once. Diffusion and a molecule's landing in its adsorbed state are assumed to have no barrier. An atom joins or leaves a solid, with no barrier, as a bare adatom. On a flat face a lone one usually lies well above the solid, so the last ligand may leave more easily at a real step or island. A metal atom can also do so with one of the face's O, as at a kink, and in a further run with one halogen. Either can give etching, which may or may not be real. Where DFT's layers of a compound film's own elements, or of Al or Zn, gather into islands, atoms also pass straight between those and the solids, which can speed etching as well as growth, though a step's values are a lone adatom's. Other atoms first have to leave theirs.", "simulation": "Our own mean-field rate equations, with 15 sites a nm² and nothing fitted to measurements, ran from the clean face for up to 100 cycles. Residues can go on building up for thousands, so even a growth that isn't marked as still changing may later fall, or stop. By-products never return, one with a metal, Si or B but no C or H leaves no faster than its vapour pressure in that functional allows (where it isn't also a reactant, and the calculated solids and 100 Pa of O2 can make it up; RPBE's is often many powers of ten above the others', and can give false etching), and the face keeps its structure. In a cycle, residues stay on top and block the face, and a solid that their chemical potentials favour is only noted. The precursor was also run by itself, on the steps that all its cycles on this face share, and once more with its metal's carbides, nitrides, oxides and phosphides free to grow and one atomic layer of the film within reach. Any carbon of its own can also become graphite, with no barrier, in a third such run, and in no other. In those three its own O, and its N except on a nitride, are crowded as its other fragments are. No other solid has a surface of its own, so the model can miss the growth of an oxide that ends a real window. The cycles ended sooner only where they repeated exactly, or were very slow to integrate. Any others are marked as still changing if their deposit varied by over 5% plus 0.005 atoms a nm² in the last 30, unless they swing. A swing's mean can depend on the time steps. Bare foreign adatoms that are under 1e-20 a site name no solid, unless the face also holds islands of them, or bare carbon chains.", "crowding": "A fragment's binding weakens as in DFT's layers of it, or of one with the same two or more atoms other than H, and steeply beyond the densest, which a small cell can make too sharp for a large ligand. Any other, and NH3, is raised by the layer's spreading pressure times its van der Waals footprint, and if it's volatile by at most its binding. Any attraction in DFT's layers is left out, unless single atoms gather into islands. A gas with a calculated vapour pressure counts as volatile above 1e-4 Pa, a sharp switch that can itself start or stop the growth. Only this cycle's own layers lend their curves, so another cycle on this face may crowd the same fragment differently. A molecule that may lie on top of the layer takes almost no room, so one that evaporates slowly can pile up past a layer. A metal complex's saddle is raised as its reactants are, and any other by the mean of its two sides. There are no hydrogen bonds between unlike species, so NH3 and H2O are hindered too much. In 5678 of our rev-vdW-DF2 calculations of a fragment or a saddle in a layer of another, made after this rule was chosen, the mean rise was 0.52 eV, and 0.80 eV by this rule, whose mean error was 0.50 eV (77% of the rises' mean size). 40% of those layers were of O, CO, Cl or F, and 75% on pure metals. A full layer can jam, since a step's products need their whole size in it, which can give a false lack of growth. Growth can be very sensitive to those sizes: making one residue 7% smaller cut one cycle's a hundredfold, and giving fragments that differ only in H their own sizes, in place of one, moved some onsets by over 200 K, in several functionals alike. The model also assumes that H crowds only H, that bare metal atoms crowd only each other, that a co-reactant's own O, N, halogen, Si, B, Al or Zn species crowd only each other (but for O beside a halide or oxide precursor), and that all the rest crowd each other. In DFT's layers those groups do crowd each other. The assumption stands in for a real layer's defects and for reactions on top of it, so the groups' amounts can add up to more than a real face holds. One further run has a single group. Where a layer was calculated in two cells, and its lone fragment binds more strongly in the wider one than in the narrower, that gain is left out, as is any smaller repulsion."}, "checks_against_measurements": ["This model missed our pass mark against published processes (70% of each outcome right, and temperatures within 50 K, better than guessing their median and 75% in order). So did an earlier version, whose cases guided its changes. It ran at its own doses, on flat faces, and is fitted to no case, but wasn't built blind to any. Growth counted, self-limited or not, at any temperature that the paper tried, unless one foreign solid stayed favoured. The figures are rev-vdW-DF2's. Its new cases are too few for a pass. Of 6 processes that grew the metal, it grew it in 3, but all of those are just old cases with one more dose. In 6 that grew an oxide or a nitride, it grew no metal, but nothing else either. For 7 precursors, its temperatures of decomposition were a mean 219 K from the published ones (42% of the absolute temperature; +162 K with its sign), or 120 K (23%; +40 K) if their carbon can become graphite, against 85 K for guessing their median. Many of the published ones are only upper bounds, and one is disputed. On the old cases, which are no test of the changes, it grew the metal in 19 of the 24 that did (RPBE in 4, and rev-vdW-DF2 in 2 if every adsorbate crowds every other), and wrongly in 3 of the 11 that didn't. It was off by 78 K (16%; +58 K) in 18 lowest reported temperatures of growth, against 47 K for guessing, and by 267 K (50%; +255 K) in 8 of decomposition, or 126 K (24%; +37 K) with graphite, against 86 K. Temperatures outside 50 to 650 °C count as those ends, and without graphite 9 of the 15 precursors didn't decompose below 650 °C. Most of the processes that grew the metal burn the ligands of Ru, Rh or Ir, and none confirms the model's growth from a chloride, or of a silicide or an aluminide.", "Against the tabulated enthalpies of 26 whole reactions of 12 precursors (halides, carbonyls and RuO₄), for each molecule of precursor, the mean absolute error was 1.57 eV (47% of the mean size) in rev-vdW-DF2, 1.59 (47%) in r²SCAN+rVV10, 1.94 (57%) in optB88-vdW and 1.76 (52%) in RPBE. Every one was too far uphill in every method, so the methods' spread doesn't show this error. VASP repeated three of them in all but RPBE, and was a further 0.05 to 0.36 eV uphill (2% to 13% of the error). In rev-vdW-DF2, 93 differences between them of over 0.3 eV (5.1 on average) were 15% off, and 95% had the right sign. So rev-vdW-DF2 missed our pass mark (0.5 eV and 15%). For 3 that burn two precursors' ligands, the mean absolute error was 5.53 eV (8.9% of the mean size) in rev-vdW-DF2, 4.46 (7.1%) in r²SCAN+rVV10, 5.67 (9.1%) in optB88-vdW and 4.88 (7.8%) in RPBE. So rev-vdW-DF2 missed our pass mark (the same).", "Against 15 barriers of small molecules on Ru, Rh, Ir and NiAl, derived from measurements (three are those of functionals that match molecular beams, one of them RPBE), the mean absolute error was 0.41 eV (46% of the mean size) in rev-vdW-DF2, 0.50 (55%) in r²SCAN+rVV10, 0.35 (39%) in optB88-vdW and 0.16 (18%) in RPBE. On average rev-vdW-DF2 put the 7 from the gas 0.56 eV (77%) too low, the 5 splittings on the surface 0.29 eV (31%) too low and the 3 recombinations 0.28 eV (22%) too high. In rev-vdW-DF2, 29 differences between them of over 0.2 eV (0.87 on average) were 58% off, and 86% had the right sign. So rev-vdW-DF2 missed our pass mark (0.2 eV and 25%, with differences under 50% off and 85% right in sign). RPBE met it. Trends between faces are barely tested. No measured case had a halogen, a precursor or a large ligand, or was on Mo or a silicide.", "Against 9 binding energies of H, O and small molecules on Ru, Rh and Ir, derived from measurements, the mean absolute error was 0.33 eV (29% of the mean size) in rev-vdW-DF2, 0.49 (43%) in r²SCAN+rVV10, 0.33 (29%) in optB88-vdW and 0.29 (25%) in RPBE. In rev-vdW-DF2, all of them were too strong. RPBE's error is mostly that of NH₃ and two alkanes, which it binds too weakly or not at all. In rev-vdW-DF2, 7 differences between them of over 0.2 eV (0.61 on average) were 25% off, and 100% had the right sign. So rev-vdW-DF2 missed our pass mark (0.2 eV and 25%, with differences under 50% off and 85% right in sign). Trends between faces are barely tested. No measured case had a halogen, a precursor or a large ligand, or was on Mo or a compound."], "this_network": {"fragments": 67, "steps": {"with a saddle": 118, "with no saddle on their lowest proposed path": 2, "with an estimated top": 5, "dropped, since a fragment of theirs falls apart by itself": 1, "left out for want of a value": 1}, "layers": 17, "left_out": ["Mo(CH2CHCHCH2)3* + O* → Mo(CH2CHCHCH2)2* + CH2CHCH(CH2)O*"]}, "how_steps_are_given": "Each functional's list is the reaction energy and the barrier (electronic, in eV), and log10 of the rate constant per second at 200, 300 and 400 °C. All are for the bare face, and count from reactants that lie apart, so crowding changes them. A rate is the constant times each reactant's coverage, and a landing's is for one site at its dose's pressure. The bonds and the prefactor are rev-vdW-DF2's, and the prefactor goes with the electronic barrier at 300 °C. The lists of fastest steps rank only scissions, chosen transfers and desorption, and not additions or most other reverse steps, which may be faster.", "cycle": {"simulation": "rev-vdW-DF2's at 400 °C", "outcome": "self-limited growth, with solid MoO2 favoured", "its last cycle's balance for each Mo atom, to two figures, without traces but with side reactions, which an endless supply of gas can make huge": "Mo(CH2CHCHCH2)3(g) + 1.1e+07 N2O(g) → Mo(s) + 0.47 CH2CHCHCH2(g) + 9.6 CO2(g) + 0.51 CO(g) + 7.6 H2(g) + 1.1e+07 N2(g) + 5.3e+06 O2(g)", "route": "One closed route along that cycle's net flows, for one unit of Mo. Others run beside it, so its net reaction needn't be the balance.", "net": {"reaction": "Mo(CH2CHCHCH2)3(g) + 24 N2O(g) → Mo(s) + 12 CO2(g) + 9 H2(g) + 24 N2(g)", "electronic energy, and free energy at 200, 300 and 400 °C with each gas at 1 bar, in eV": {"rev-vdW-DF2": [-54.97, -70.93, -73.71, -76.56], "r²SCAN+rVV10": [-57.11, -73.07, -75.86, -78.7], "optB88-vdW": [-57.25, -73.21, -75.99, -78.84], "RPBE": [-57.79, -73.75, -76.53, -79.38]}, "agreement": "The functionals agree on the sign at 300 °C, where they differ by up to 2.82 eV, or 4% of its mean size.", "by_other_methods": {"about": "Enthalpy at 298 K, partly from measurement. The gases and the solid's free atoms are in each method, in Gaussians, with rev-vdW-DF2's vibrations. The atoms condense by their elements' measured enthalpies of sublimation (CRC Handbook, 2000), and a compound forms from its elements in rev-vdW-DF2. It has no spin–orbit coupling, whose lowering of a heavy atom would put deposition further downhill. No rate or simulation uses it. Against the tabulated enthalpies of 12 reductions of gaseous halides and oxides by H₂, the mean absolute error was 0.46 eV (20% of the mean size) in ωB97M-V, 0.55 (23%) in ωB97M(2) and 0.35 (15%) in CCSD(T). So ωB97M-V missed our pass mark (0.5 eV and 15%). On the 26 reactions by which the slabs' methods were checked, the mean absolute error was 0.72 eV (21% of the mean size) in ωB97M-V, 0.85 (25%) in ωB97M(2) and 0.32 (9.4%) in CCSD(T). On the 3 that burn ligands, the mean absolute error was 1.68 eV (2.7% of the mean size) in ωB97M-V, 1.68 (2.7%) in ωB97M(2) and 0.32 (2.1%) in CCSD(T) (on the 1 that gave a value). No scored case had Rh or Ir.", "enthalpy_at_25_°C_eV": {"CCSD(T)": -73.83, "ωB97M-V": -74.12, "ωB97M(2)": -72.71}}}, "doses": [{"dose": "Mo(CH2CHCHCH2)3", "sum": "Mo(CH2CHCHCH2)3(g) → Mo(s) + 9 H2(g) + 6 C2*", "steps": [{"step": "Mo(CH2CHCHCH2)3(g) → Mo(CH2CHCHCH2)3*", "rev-vdW-DF2": [-6.94, 0.0, 3.7, 3.7, 3.6], "r²SCAN+rVV10": [-7.72, 0.0, 3.7, 3.7, 3.6], "optB88-vdW": [-6.38, 0.0, 3.7, 3.7, 3.6], "RPBE": [-3.65, 0.0, 3.7, 3.7, 3.6]}, {"step": "Mo(CH2CHCHCH2)3* → Mo(CH2CHCHCH2)2(CH2CHCCH2)* + H*", "rev-vdW-DF2": [-0.38, 0.52, 9.1, 9.9, 10.4], "r²SCAN+rVV10": [-0.42, 0.56, 8.7, 9.5, 10.1], "optB88-vdW": [-0.37, 0.55, 8.8, 9.6, 10.2], "RPBE": [-0.36, 0.55, 8.7, 9.6, 10.2], "bonds_at_the_saddle": "C–H 1.65 Å", "log10_prefactor": 14.4}, {"step": "Mo(CH2CHCHCH2)2(CH2CHCCH2)* → Mo(CH2CHCHCH2)2* + CH2CHCCH2*", "rev-vdW-DF2": [-0.36, 0.3, 10.4, 10.9, 11.2], "r²SCAN+rVV10": [-0.39, 0.3, 10.4, 10.9, 11.2], "optB88-vdW": [-0.43, 0.33, 10.1, 10.6, 11.0], "RPBE": [-0.52, 0.31, 10.3, 10.8, 11.1], "bonds_at_the_saddle": "Mo–C 3.28 Å", "log10_prefactor": 13.5}, {"step": "Mo(CH2CHCHCH2)2* → Mo(CH2CHCHCH2)(CH2CHCCH2)* + H*", "rev-vdW-DF2": [-0.32, 0.59, 8.1, 9.0, 9.6], "r²SCAN+rVV10": [-0.41, 0.62, 7.7, 8.7, 9.4], "optB88-vdW": [-0.28, 0.63, 7.7, 8.6, 9.3], "RPBE": [-0.23, 0.64, 7.5, 8.5, 9.2], "bonds_at_the_saddle": "C–H 1.67 Å", "log10_prefactor": 14.1}, {"step": "Mo(CH2CHCHCH2)(CH2CHCCH2)* → Mo(CH2CHCHCH2)* + CH2CHCCH2*", "rev-vdW-DF2": [-0.36, 0.72, 5.9, 7.2, 8.2], "r²SCAN+rVV10": [-0.39, 0.86, 4.4, 6.0, 7.2], "optB88-vdW": [-0.34, 0.63, 6.8, 8.0, 8.9], "RPBE": [-0.48, 0.67, 6.5, 7.7, 8.6], "bonds_at_the_saddle": "Mo–C 2.54 Å", "log10_prefactor": 13.6}, {"step": "Mo(CH2CHCHCH2)* → Mo* + CH2CHCHCH2*", "rev-vdW-DF2": [0.05, 0.66, 5.9, 7.2, 8.2], "r²SCAN+rVV10": [0.04, 0.72, 5.4, 6.8, 7.8], "optB88-vdW": [0.04, 0.56, 7.0, 8.1, 8.9], "RPBE": [0.0, 0.56, 7.0, 8.2, 9.0], "bonds_at_the_saddle": "Mo–C 2.94 Å", "log10_prefactor": 13.1}, {"step": "CH2CHCHCH2* → CH2CHCCH2* + H*", "rev-vdW-DF2": [-0.56, 0.35, 10.6, 11.1, 11.4], "r²SCAN+rVV10": [-0.62, 0.37, 10.4, 10.9, 11.3], "optB88-vdW": [-0.55, 0.38, 10.3, 10.8, 11.2], "RPBE": [-0.54, 0.38, 10.3, 10.8, 11.2], "bonds_at_the_saddle": "C–H 1.64 Å", "log10_prefactor": 14.2}, {"step": "CH2CHCCH2* → CH2CHCCH* + H*", "times": "3", "rev-vdW-DF2": [-0.73, 0.28, 11.3, 11.6, 11.9], "r²SCAN+rVV10": [-0.81, 0.28, 11.3, 11.6, 11.9], "optB88-vdW": [-0.67, 0.34, 10.6, 11.1, 11.5], "RPBE": [-0.69, 0.31, 11.0, 11.4, 11.7], "bonds_at_the_saddle": "C–H 1.49 Å", "log10_prefactor": 14.1}, {"step": "CH2CHCCH* → CHCHCCH* + H*", "times": "3", "rev-vdW-DF2": [-0.33, 0.51, 9.1, 9.9, 10.4], "r²SCAN+rVV10": [-0.38, 0.54, 8.8, 9.6, 10.2], "optB88-vdW": [-0.33, 0.54, 8.7, 9.5, 10.1], "RPBE": [-0.28, 0.55, 8.7, 9.5, 10.1], "bonds_at_the_saddle": "C–H 1.61 Å", "log10_prefactor": 14.3}, {"step": "CHCHCCH* → C2H2* + CHC*", "times": "3", "rev-vdW-DF2": [-0.95, 0.41, 8.9, 9.6, 10.1], "r²SCAN+rVV10": [-1.09, 0.4, 9.0, 9.7, 10.2], "optB88-vdW": [-0.95, 0.46, 8.4, 9.2, 9.8], "RPBE": [-0.97, 0.46, 8.4, 9.2, 9.8], "bonds_at_the_saddle": "C–C 1.85 Å", "log10_prefactor": 13.2}, {"step": "C2H2* → CHC* + H*", "times": "3", "rev-vdW-DF2": [-0.03, 1.07, 3.5, 5.3, 6.5], "r²SCAN+rVV10": [-0.08, 1.12, 3.0, 4.8, 6.1], "optB88-vdW": [-0.01, 1.1, 3.2, 5.0, 6.3], "RPBE": [0.01, 1.12, 3.0, 4.9, 6.2], "bonds_at_the_saddle": "C–H 1.69 Å", "log10_prefactor": 14.7}, {"step": "CHC* → C2* + H*", "times": "6", "rev-vdW-DF2": [-0.15, 1.0, 3.8, 5.5, 6.6], "r²SCAN+rVV10": [-0.21, 1.02, 3.6, 5.3, 6.5], "optB88-vdW": [-0.14, 1.05, 3.3, 5.1, 6.3], "RPBE": [-0.1, 1.05, 3.3, 5.0, 6.3], "bonds_at_the_saddle": "C–H 1.39 Å", "log10_prefactor": 14.3}, {"step": "2 H* → H2*, with no saddle by assumption", "times": "9", "note": "Many starts of H2* fell apart as they relaxed on the learned potential PET-MAD, so the simulation lets it split and rejoin with no saddle, beside any path that has one. DFT didn't test that.", "reaction_energy_eV": {"rev-vdW-DF2": 1.01, "r²SCAN+rVV10": 1.13, "optB88-vdW": 0.99, "RPBE": 0.95}}, {"step": "H2* → H2(g)", "times": "9", "rev-vdW-DF2": [0.4, 0.4, 10.5, 11.1, 11.6], "r²SCAN+rVV10": [0.49, 0.49, 9.5, 10.3, 10.9], "optB88-vdW": [0.35, 0.35, 11.0, 11.6, 11.9], "RPBE": [0.21, 0.21, 12.6, 12.8, 13.0], "log10_prefactor": 14.7}, {"step": "Mo* → Mo(s)", "reaction_energy_eV": {"rev-vdW-DF2": -1.12, "r²SCAN+rVV10": -1.18, "optB88-vdW": -1.03, "RPBE": -0.99}}]}, {"dose": "N2O", "sum": "24 N2O(g) + 6 C2* → 12 CO2(g) + 24 N2(g)", "steps": [{"step": "N2O(g) → N2* + O*", "times": "24", "note": "No minimum was found for N2O*, whose pieces stand for it.", "rev-vdW-DF2": [-6.13, 0.0, 5.1, 5.0, 5.0], "r²SCAN+rVV10": [-6.61, 0.0, 5.1, 5.0, 5.0], "optB88-vdW": [-6.16, 0.0, 5.1, 5.0, 5.0], "RPBE": [-4.94, 0.0, 5.1, 5.0, 5.0]}, {"step": "C2* + O* → CCO*", "times": "6", "rev-vdW-DF2": [2.17, 2.7, -15.2, -10.2, -6.7], "r²SCAN+rVV10": [2.36, 2.87, -17.0, -11.7, -8.0], "optB88-vdW": [2.22, 2.74, -15.7, -10.6, -7.0], "RPBE": [1.98, 2.7, -15.2, -10.2, -6.7], "bonds_at_the_saddle": "C–O 1.58 Å", "log10_prefactor": 13.5}, {"step": "CCO* → CO* + C*", "times": "6", "rev-vdW-DF2": [-0.3, 0.84, 4.9, 6.4, 7.5], "r²SCAN+rVV10": [-0.37, 0.89, 4.4, 6.1, 7.2], "optB88-vdW": [-0.3, 0.79, 5.4, 6.9, 7.9], "RPBE": [-0.23, 0.64, 7.0, 8.2, 9.1], "bonds_at_the_saddle": "C–C 1.78 Å", "log10_prefactor": 13.9}, {"step": "N2* → N2(g)", "times": "24", "rev-vdW-DF2": [1.61, 1.61, -0.6, 2.4, 4.4], "r²SCAN+rVV10": [1.8, 1.8, -2.6, 0.7, 3.0], "optB88-vdW": [1.5, 1.5, 0.6, 3.3, 5.2], "RPBE": [0.78, 0.78, 8.3, 9.7, 10.6], "log10_prefactor": 16.5}, {"step": "C* + O* → CO*", "times": "6", "rev-vdW-DF2": [1.73, 2.56, -13.8, -9.0, -5.7], "r²SCAN+rVV10": [1.88, 2.79, -16.1, -11.0, -7.4], "optB88-vdW": [1.71, 2.54, -13.5, -8.8, -5.5], "RPBE": [1.4, 2.42, -12.3, -7.8, -4.7], "bonds_at_the_saddle": "C–O 1.88 Å", "log10_prefactor": 13.5}, {"step": "CO* + O* → CO2*", "times": "12", "rev-vdW-DF2": [1.47, 1.74, -5.9, -2.7, -0.4], "r²SCAN+rVV10": [1.56, 1.86, -7.2, -3.8, -1.3], "optB88-vdW": [1.51, 1.76, -6.1, -2.8, -0.5], "RPBE": [1.58, 1.77, -6.2, -2.9, -0.6], "bonds_at_the_saddle": "C–O 1.66 Å", "log10_prefactor": 12.6}, {"step": "CO2* → CO2(g)", "times": "12", "rev-vdW-DF2": [1.55, 1.55, 0.1, 3.0, 5.0], "r²SCAN+rVV10": [1.77, 1.77, -2.2, 1.0, 3.3], "optB88-vdW": [1.54, 1.54, 0.2, 3.1, 5.1], "RPBE": [0.58, 0.58, 10.5, 11.6, 12.3], "log10_prefactor": 16.7}]}]}, "competing_reactions": {"fastest_steps_of_each_reactant_and_ligand": {"Mo(CH2CHCHCH2)3*": [{"step": "Mo(CH2CHCHCH2)3* → Mo(CH2CHCHCH2)2(CH2CHCCH2)* + H*", "values": "as above"}, {"step": "Mo(CH2CHCHCH2)3* → Mo(CH2CHCHCH2)2* + CH2CHCHCH2*", "rev-vdW-DF2": [-0.17, 0.88, 4.5, 6.1, 7.3], "r²SCAN+rVV10": [-0.2, 0.94, 3.8, 5.6, 6.8], "optB88-vdW": [-0.26, 0.84, 4.9, 6.5, 7.6], "RPBE": [-0.35, 0.78, 5.6, 7.0, 8.0], "bonds_at_the_saddle": "Mo–C 3.18 Å", "log10_prefactor": 13.9}, {"step": "Mo(CH2CHCHCH2)3* + O* → Mo(CH2CHCHCH2)2(CH2CHCCH2)* + OH*", "rev-vdW-DF2": [0.74, 2.7, -14.9, -10.0, -6.6], "r²SCAN+rVV10": [0.75, 2.81, -16.1, -11.0, -7.4], "optB88-vdW": [0.75, 2.71, -15.0, -10.1, -6.7], "RPBE": [0.75, 2.73, -15.2, -10.3, -6.8], "bonds_at_the_saddle": "C–H 1.53 Å, H–O 1.17 Å", "log10_prefactor": 13.7}, {"step": "Mo(CH2CHCHCH2)3* → Mo(CH2CHCHCH2)3(g)", "rev-vdW-DF2": [6.94, 6.94, -58.4, -44.8, -35.3], "r²SCAN+rVV10": [7.72, 7.72, -66.8, -51.7, -41.1], "optB88-vdW": [6.38, 6.38, -52.4, -39.8, -31.0], "RPBE": [3.65, 3.65, -23.3, -15.8, -10.6], "log10_prefactor": 16.2}], "CH2CHCHCH2*": [{"step": "CH2CHCHCH2* → CH2CHCCH2* + H*", "values": "as above"}, {"step": "CH2CHCHCH2* + O* → CH2CHCCH2* + OH*", "rev-vdW-DF2": [0.56, 1.38, -0.5, 1.9, 3.6], "r²SCAN+rVV10": [0.55, 1.47, -1.5, 1.0, 2.9], "optB88-vdW": [0.57, 1.43, -1.1, 1.4, 3.2], "RPBE": [0.57, 1.42, -1.0, 1.5, 3.2], "bonds_at_the_saddle": "C–H 1.59 Å, H–O 1.28 Å", "log10_prefactor": 14.0}, {"step": "CH2CHCHCH2* → CH2CHCHCH2(g)", "rev-vdW-DF2": [2.9, 2.9, -13.1, -7.6, -3.7], "r²SCAN+rVV10": [3.27, 3.27, -17.0, -10.8, -6.5], "optB88-vdW": [2.67, 2.67, -10.7, -5.6, -2.0], "RPBE": [1.49, 1.49, 1.9, 4.8, 6.8], "log10_prefactor": 17.9}]}, "the_precursor_alone": {"about": "One dose and purge of the precursor on the clean face at 400 °C, in rev-vdW-DF2's simulation.", "gases_given_off_less_taken_up_per_nm2": {"H2(g)": 11, "Mo(CH2CHCHCH2)3(g)": -1.2, "CH2CHCHCH2(g)": 0.034}, "left_on_each_nm2": {"C2*": 6.7, "C*": 0.86}, "one_of_its_routes": "Mo(CH2CHCHCH2)3(g) → Mo(s) + 9 H2(g) + 6 C2*", "steps": [{"step": "Mo(CH2CHCHCH2)3(g) → Mo(CH2CHCHCH2)3*", "values": "as above"}, {"step": "Mo(CH2CHCHCH2)3* → Mo(CH2CHCHCH2)2(CH2CHCCH2)* + H*", "values": "as above"}, {"step": "Mo(CH2CHCHCH2)2(CH2CHCCH2)* → Mo(CH2CHCHCH2)2* + CH2CHCCH2*", "values": "as above"}, {"step": "Mo(CH2CHCHCH2)2* → Mo(CH2CHCHCH2)(CH2CHCCH2)* + H*", "values": "as above"}, {"step": "Mo(CH2CHCHCH2)(CH2CHCCH2)* → Mo(CH2CHCHCH2)* + CH2CHCCH2*", "values": "as above"}, {"step": "Mo(CH2CHCHCH2)* → Mo* + CH2CHCHCH2*", "values": "as above"}, {"step": "CH2CHCHCH2* → CH2CHCCH2* + H*", "values": "as above"}, {"step": "CH2CHCCH2* → CH2CHCCH* + H*", "times": "3", "values": "as above"}, {"step": "CH2CHCCH* → CHCHCCH* + H*", "times": "3", "values": "as above"}, {"step": "CHCHCCH* → C2H2* + CHC*", "times": "3", "values": "as above"}, {"step": "C2H2* → CHC* + H*", "times": "3", "values": "as above"}, {"step": "CHC* → C2* + H*", "times": "6", "values": "as above"}, {"step": "2 H* → H2*, with no saddle by assumption", "times": "9", "values": "as above"}, {"step": "H2* → H2(g)", "times": "9", "values": "as above"}, {"step": "Mo* → Mo(s)", "values": "as above"}]}, "by_thermodynamics": {"about": "Each reactant's most favourable overall reaction by itself or with the film, whatever its rate, among the calculated solids and this network's gases, by rev-vdW-DF2's free energy at 300 °C.", "Mo(CH2CHCHCH2)3": {"reaction": "23 Mo(s) + Mo(CH2CHCHCH2)3(g) → 12 Mo2C(s) + 9 H2(g)", "electronic energy, and free energy at 200, 300 and 400 °C with each gas at 1 bar, in eV": {"rev-vdW-DF2": [-8.27, -14.92, -15.85, -16.83], "r²SCAN+rVV10": [-6.87, -13.52, -14.46, -15.43], "optB88-vdW": [-7.61, -14.26, -15.19, -16.16], "RPBE": [-5.24, -11.89, -12.82, -13.8]}, "agreement": "The functionals agree on the sign at 300 °C, where they differ by up to 3.03 eV, or 21% of its mean size."}, "N2O": {"reaction": "9/2 Mo(s) + N2O(g) → 2 Mo2N(s) + 1/2 MoO2(s)", "electronic energy, and free energy at 200, 300 and 400 °C with each gas at 1 bar, in eV": {"rev-vdW-DF2": [-5.69, -4.91, -4.74, -4.58], "r²SCAN+rVV10": [-5.88, -5.11, -4.93, -4.77], "optB88-vdW": [-5.9, -5.13, -4.95, -4.79], "RPBE": [-3.87, -3.09, -2.92, -2.76]}, "agreement": "The functionals agree on the sign at 300 °C, where they differ by up to 2.03 eV, or 46% of its mean size."}}, "decomposition_in_the_gas": {"method": "Single points in Gaussian bases in our DFT code, on PBE0-D3(BJ) structures, for the single steps that a search with the learned potential OrbMol-v2 found likeliest. Saddles have transition-state theory's rates, and bonds that break without one a ceiling, from rejoining at every collision. The rates are for 10 Pa of the vapour in 100 Pa of N2, and are forward ones alone, so less is lost where the products rejoin. Surfaces, chains and routes of several steps aren't counted, and can be far faster. Against 5 measured rates of silanes' and aluminium alkyls' eliminations at high pressure, the rates were off by a mean factor of 18.1 in ωB97M-V, 19.8 in PBE0-D3(BJ) and 86.0 in r²SCAN-D4. As free-energy barriers, in ωB97M-V, 8 differences between them of over 0.2 eV (0.68 on average) were 29% off, and 100% had the right sign. So ωB97M-V missed our pass mark (tenfold, with differences under 50% off and 85% right in sign). No transition metal's rate was checked, nor the slowing at low pressure. These rates aren't in the simulation.", "Mo(CH2CHCHCH2)3": {"fastest_at_400_°C": "Mo(CH2CHCHCH2)3 → Mo(CH2CHCHCH2)2 + CH2CHCHCH2", "doubts": ["Some of these results are doubtful; see the notes after them."], "log10 of a ceiling on the calculated channels' forward rate per second at 200, 300 and 400 °C": {"ωB97M-V": [4.3, 6.0, 6.5], "PBE0-D3(BJ)": [4.0, 5.9, 6.5], "r²SCAN-D4": [4.0, 5.9, 6.5], "ωB97M(2)": [-1.0, 2.9, 5.4], "CCSD(T)": [1.0, 4.5, 6.1]}, "notes_on_the_results": {"doubts": ["The fastest channel, Mo(CH2CHCHCH2)3 → Mo(CH2CHCHCH2)2 + CH2CHCHCH2, needs a change of spin, so its real rate may be lower by many powers of ten.", "ωB97M-V's energy of Mo(CH2CHCHCH2)3 → Mo(CH2CHCHCH2)2 + CH2CHCHCH2 is 32 kJ/mol below CCSD(T)'s 198 (both electronic), so the main value is unsure.", "The energy of Mo(CH2CHCHCH2)3 → Mo(CH2CHCHCH2)2 + CH2CHCHCH2 by ωB97M(2) lies 47 kJ/mol outside the other functionals' 165 to 169 (all electronic). Either side may be wrong."]}}, "N2O": {"fastest_at_400_°C": "N2O → N2 + O", "doubts": ["Some of these results are doubtful; see the notes after them."], "log10 of a ceiling on the calculated channels' forward rate per second at 200, 300 and 400 °C": {"ωB97M-V": [-8.2, -5.2, -3.2], "PBE0-D3(BJ)": [-12.3, -8.5, -5.9], "r²SCAN-D4": [-14.2, -10.2, -7.3], "ωB97M(2)": [-8.5, -5.5, -3.4], "CCSD(T)": [-7.4, -4.6, -2.6]}, "notes_on_the_results": {"doubts": ["The fastest channel, N2O → N2 + O, needs a change of spin, so its real rate may be lower by many powers of ten."]}}}}, "simulated_growth": {"about": "Simulated every 25 °C. Growth is the metal's atoms a nm² in the last cycle, and counts from 0.15. It's unlimited, as in chemical vapour deposition, if it's over 30 or if a dose of the precursor by itself still deposits over a quarter as much after 200 to 1,900 s of it, on the shared steps, which lack any traps or routes that this cycle's add. That deposit may then still be changing, by tenfold or more. What one reactant deposits otherwise is named at about that share, and etching is a net loss of the metal. Such rates assume an endless supply of gas. Self-limited growth needn't be saturated, since the cycle may clear the residues that stop a reactant by itself. A window is where growth is self-limited, the metal's share of the deposit is within 9 at.% of the film's, the precursor doesn't go on depositing with its residues, and no foreign solid is named. One is named only if it's favoured at the end of every dose (in unlimited growth, of the precursor's), among the elements and the incomplete set of compounds, nearly all binary, that were calculated. The face also has to hold over one atom a nm² of each of its foreign elements, even if only in whole ligands, so a solid may be favoured within a window too. Of several, the one that gains most for each of its atoms is named, though another may be more stable. Wherever growth passed those tests as self-limited, up to five cycles were also run with the precursor's dose 100 times as long, and likewise with that of any co-reactant with Al or Zn. The precursor's part of a deposit is its metal, and that co-reactant's is all the rest. Unless that part was then under 4.5 atoms a nm², or under 7.5 times the usual growth, whole runs followed with the dose 10 and 100 times as long, and one that swings gives its mean. A rise from one length to the next is steep if each usual dose's length adds over 0.15 atoms a nm², and over a quarter of the usual growth. Growth doesn't count as self-limited where that part passes 45 atoms a nm² (80 for the precursor on a metal, with a co-reactant of Si or B, or with one of Al or Zn where the precursor alone deposits under 0.15) with or after a steep rise, even if it then levels off. Where the hundredfold dose gave under 45, but over 13.5 and over 22.5 times the usual growth, a dose 1,000 times as long was run too, which counts only if its own rise is steep. All those runs start from the clean face, which a longer dose can poison sooner, so a rise can be missed. The amounts are given up to 400 °C, and not for the further runs. All four functionals put every checked deposition from a halide, a carbonyl or RuO4 too far uphill, by about half of its enthalpy's mean size, so a lack of growth, or etching, may be false even where they agree.", "doubt": "As the precursor lands, a ligand already lets go of much of its hold on the metal, so its binding includes that, and its first barriers aren't those of the whole molecule. Whether a search finds such a form is partly chance, and can make similar precursors' binding differ by over 2 eV. The precursor's carbon has no sink in the model's main runs, so any that stays shuts the face, and limits the growth by assumption. A lack of deposition by the precursor alone, or a window's upper end, is therefore no sign that it's stable. In the other limit, if its carbon can also become graphite with no barrier, which may be too easy, the precursor alone first goes on depositing at 125 °C in rev-vdW-DF2. Only bare C atoms and chains become graphite, so any other fragments can jam the face, and delay that by over 100 K. Near or below the simulated amounts of O*, DFT's layers rebuild the face or react, so their saturation is unsure, and a real face may go on reacting.", "rev-vdW-DF2": {"outcomes": {"50 to 350 °C": "no growth of Mo, with solid MoO2 favoured", "375 to 400 °C": "self-limited growth, with solid MoO2 favoured", "425 to 650 °C": "self-limited growth"}, "°C": [100, 150, 200, 250, 300, 350, 400], "Mo in a cycle": [0, 0, 0, 0, 0, 0, 1.4], "Mo from the precursor alone, with no sink for its carbon": [0.028, 0, 0, 0, 0, 0, 0], "Mo from the precursor alone, if its residues can form solids, and its carbon graphite, with no barrier": [0.13, 3.5, 5.6, 1800, 140000, 130000, 130000], "C left in broken ligands by its first dose": [9.1, 14, 14, 14, 14, 14, 14], "at_350_°C_where_the_cycles_give_no_growth": {"left_on_each_nm2": {"O*": 16, "MoO(CH2CHCHCH2)*": 2.2}}}, "r²SCAN+rVV10": {"outcomes": {"50 to 400 °C": "no growth of Mo, with solid MoO2 favoured", "425 to 450 °C": "self-limited growth, with solid MoO2 favoured", "475 to 650 °C": "self-limited growth"}, "°C": [100, 150, 200, 250, 300, 350, 400], "Mo in a cycle": [0, 0, 0, 0, 0, 0, 0], "Mo from the precursor alone, with no sink for its carbon": [0, 0, 0, 0, 0, 0, 0], "Mo from the precursor alone, if its residues can form solids, and its carbon graphite, with no barrier": [0, 3.4, 3.5, 8.1, 1800, 130000, 130000], "C left in broken ligands by its first dose": [8.7, 11, 14, 14, 14, 14, 14], "at_400_°C_where_the_cycles_give_no_growth": {"left_on_each_nm2": {"O*": 15, "MoO(CH2CHCHCH2)*": 2.3}}}, "optB88-vdW": {"outcomes": {"50 to 350 °C": "no growth of Mo, with solid MoO2 favoured", "375 to 400 °C": "self-limited growth, with solid MoO2 favoured", "425 to 650 °C": "self-limited growth"}, "°C": [100, 150, 200, 250, 300, 350, 400], "Mo in a cycle": [0, 0, 0, 0, 0, 0, 1.8], "Mo from the precursor alone, with no sink for its carbon": [0, 0, 0, 0, 0, 0, 0], "Mo from the precursor alone, if its residues can form solids, and its carbon graphite, with no barrier": [2.7, 3.7, 780, 15000, 120000, 130000, 130000], "C left in broken ligands by its first dose": [14, 14, 14, 14, 14, 14, 14], "at_350_°C_where_the_cycles_give_no_growth": {"left_on_each_nm2": {"O*": 16, "MoO(CH2CHCHCH2)*": 2.2}}}, "RPBE": {"outcomes": {"50 to 275 °C": "no growth of Mo, with solid Mo4O11 favoured", "300 to 325 °C": "self-limited growth, with solid Mo4O11 favoured", "350 to 650 °C": "self-limited growth"}, "°C": [100, 150, 200, 250, 300, 350, 400], "Mo in a cycle": [0, 0, 0, 0, 1.4, 1.5, 1.5], "Mo from the precursor alone, with no sink for its carbon": [0, 0, 0, 0, 0, 0, 0], "Mo from the precursor alone, if its residues can form solids, and its carbon graphite, with no barrier": [4.9, 120, 2100, 20000, 110000, 130000, 130000], "earlier_cycles_that_did_grow_where_the_last_doesn't,_if_ten_or_more": {"125 °C": 12, "150 °C": 28, "175 °C": 33, "200 °C": 36, "225 °C": 40, "250 °C": 45, "275 °C": 58}, "C left in broken ligands by its first dose": [12, 12, 12, 12, 12, 12, 12], "at_275_°C_where_the_cycles_give_no_growth": {"left_on_each_nm2": {"O*": 14, "MoO(CH2CHCHCH2)*": 2.2}}}, "rev-vdW-DF2, if every adsorbate crowds every other": {"50 to 150 °C": "no growth of Mo, with solid C favoured", "175 to 650 °C": "no growth of Mo, with solid MoO2 favoured"}}, "one_simulated_cycle": {"about": "Cycle 17 of rev-vdW-DF2's simulation at 400 °C, on each nm². Only the largest amounts are given.", "doses": [{"dose": "Mo(CH2CHCHCH2)3", "gases_given_off_less_taken_up": {"H2(g)": 11, "Mo(CH2CHCHCH2)3(g)": -1.4, "CO(g)": 0.73, "CH2CHCHCH2(g)": 0.68, "CO2(g)": 0.21}, "left_after_its_purge": {"O*": 14, "C2*": 6.2, "C*": 1.4}}, {"dose": "N2O", "gases_given_off_less_taken_up": {"N2(g)": 15000000, "N2O(g)": -15000000, "O2(g)": 7600000, "CO2(g)": 14}, "left_after_its_purge": {"O*": 15}}]}, "simulated_window_up_to_400_°C": {"rev-vdW-DF2": "none", "r²SCAN+rVV10": "none", "optB88-vdW": "none", "RPBE": "350 to 400 °C", "agreement": "The functionals disagree on whether there is one.", "rev-vdW-DF2, if every adsorbate crowds every other": "none", "rev-vdW-DF2, if the steps whose tops weren't found have no barrier": "none", "what the precursor's own deposition leaves of each window if its carbon can also become graphite with no barrier": {"RPBE": "none"}, "self-limited growth, without the window's other conditions": {"rev-vdW-DF2": "375 to 400 °C", "r²SCAN+rVV10": "none", "optB88-vdW": "375 to 400 °C", "RPBE": "300 to 400 °C"}}}